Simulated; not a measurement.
{"formula": "LiAu5", "space_group": "Cmmm", "property": "relaxed structure and formation energy", "method": {"name": "r²SCAN", "program": "dft", "known_error": "On alloys and other crystals with few anions or none in our tests, it missed measured formation enthalpies by 0.05 eV per atom and volumes by 1.5% on average. Its competing phases and elements may have used any of our builds. Put on one zero, their energies agreed within 0.13 meV per atom in nine of ten, but about one magnetic run in fifty ended in another state."}, "notes": ["A learned potential took the relaxation's first steps, and DFT finished it. No distortion of lower symmetry was looked for, except any that an order of spins or orbitals brings, so the crystal may be unstable against one.", "The values with spin–orbit coupling rest on a further run, with no atom moved. All the others leave it out.", "The hull is built from a list of measured and predicted phases of these elements, in the same method. Most of those were relaxed by a learned potential and then loosely by DFT, which in a few left the potential's cell as it was.", "In our tests the cohesive energies of 22 transition metals missed by 0.4 eV per atom on average, and a compound carries its elements' errors in proportion.", "The states at the Fermi level are averaged over about 0.1 eV.", "A label such as Au1 counts that element's sites, in the structure's order.", "The formation energy is relative to bcc Li and fcc Au."], "structure": {"cell": {"a": 3.955, "b": 12.475, "c": 4.075}, "sites": [["Li", "2a", 0, 0, 0], ["Au", "2c", 0.5, 0, 0.5], ["Au", "4i", 0, 0.3404, 0], ["Au", "4j", 0, 0.164, 0.5]], "relaxed_in": "r²SCAN", "before_relaxation": {"source": "a calculated one from the Alexandria database", "space_group": "Cmmm", "cell": {"a": 3.985, "b": 12.634, "c": 4.122}, "sites": [["Li", "2a", 0, 0, 0], ["Au", "2c", 0.5, 0, 0.5], ["Au", "4i", 0, 0.3397, 0], ["Au", "4j", 0, 0.1639, 0.5]]}}, "values": {"formation_energy_eV_per_atom": -0.248, "energy_above_hull_meV_per_atom": 0, "cohesive_energy_eV_per_atom": 3.36, "band_gap_eV": 0.0, "states_at_fermi_level_per_eV_per_atom": 0.25, "unenhanced_sommerfeld_coefficient_mJ_per_K2_per_mol_of_atoms": 0.59, "density_g_per_cm3": 16.38, "volume_Å3_per_atom": 16.76, "magnetic_order": "none", "formation_energy_with_spin_orbit_eV_per_atom": -0.252, "band_gap_with_spin_orbit_eV": 0.0, "states_at_fermi_level_with_spin_orbit_per_eV_per_atom": 0.25, "dimensions_of_bonding": 3, "is_polar": false, "nearest_neighbours_Å": {"Li–Au": 2.81, "Au–Au": 2.84}, "neighbours": {"Li": "12 Au (4 at 2.81, 4 at 2.84 and 4 at 2.89 Å) [cuboctahedron]", "Au1": "4 Li at 2.84 Å and 8 Au at 2.85 Å [cuboctahedron]", "Au2": "2 Li at 2.81 Å and 10 Au (4 at 2.84, 2 at 2.85 and 4 at 3.00 Å) [cuboctahedron]", "Au3": "10 Au at 2.84 to 3.00 Å and 2 Li at 2.89 Å [cuboctahedron]"}, "shortest_distances_of_other_pairs_Å": {"Li–Li": 3.96}, "lowest_mixture_of_other_formulas": [{"formula": "LiAu8", "space_group": "I4/mmm", "share_of_atoms": 0.6, "formation_energy_eV_per_atom": -0.165, "structure_is_from": "Alexandria"}, {"formula": "LiAu3", "space_group": "Pm-3m", "share_of_atoms": 0.4, "formation_energy_eV_per_atom": -0.366, "structure_is_from": "the Materials Project"}], "energy_above_that_mixture_meV_per_atom": -3}, "notes_on_the_results": {"notes": ["Learned potentials relaxed some other structures of this formula and put them higher, and DFT didn't calculate them. The nearest is in space group P6/mmm, and is estimated to lie about 100 meV per atom higher.", "The relaxed crystal is itself among the listed phases, one from Alexandria.", "No lower state came from starting with parallel spins."]}, "run_times": {"relaxation_and_ground_state": ["The learned potential PET-MAD, first guess at the structure, which DFT may not use (6 atoms): 16 s on 4 vCPUs (AMD EPYC).", "r²SCAN single point, 5 runs (6 atoms): from 7 s (336 k-points, light settings) to 16 s (336 k-points, spin-polarised, light settings) on 4 vCPUs (Intel Xeon), summing to 59 s.", "r²SCAN relaxation (6 atoms, 400 k-points, 6 steps): 26 s on 4 vCPUs (Intel Xeon).", "r²SCAN relaxation (6 atoms, 864 k-points, 5 steps): 12 s on 16 vCPUs (Intel Xeon).", "r²SCAN single point with band energies (6 atoms, 480 k-points, bands at 358 k-points): 9 s on 16 vCPUs (Intel Xeon).", "r²SCAN single point with density of states (6 atoms, 300 k-points, 2,400-point k-mesh for the density of states): 9 s on 16 vCPUs (Intel Xeon).", "r²SCAN+SOC single point with density of states (6 atoms, 300 k-points, 2,400-point k-mesh for the density of states): 17 s on 16 vCPUs (AMD EPYC).", "Together these used 19 vCPU-minutes."]}}